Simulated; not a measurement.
{"formula": "YCuGa", "space_group": "P-6m2", "property": "Bader charges", "method": {"name": "r²SCAN, with Bader's analysis of the density", "program": "our DFT code", "known_error": "In our tests on over 100 crystals, our DFT code's and VASP's mean charges of an element differed by 0.01 e in the median, and by about 0.3 e at most, in perchlorates, where our DFT code's match a calculation with all the electrons."}, "notes": ["A Bader charge is not an oxidation state: in a salt it's usually smaller, and in an alloy it also counts how the atoms share the space.", "Our own script averages the atoms' charges, and gives any maximum of the density on a bond between two like atoms of a non-metal or metalloid to those atoms.", "Electrons between the atoms, as in an electride, count as an atom's unless the density has a maximum there."], "caution": "The crystal's structure or ground state is in some doubt; see the notes after the results.", "values": {"mean_charges_e": {"Y": 1.68, "Cu": -0.82, "Ga": -0.87}, "mean_basin_volumes_Å3": {"Y": 15.7, "Cu": 19.6, "Ga": 22.2}}, "structure": {"cell": {"a": 4.319, "c": 3.558}, "sites": [["Y", "1a", 0, 0, 0], ["Cu", "1d", "1/3", "2/3", 0.5], ["Ga", "1f", "2/3", "1/3", 0.5]], "relaxed_in": "r²SCAN", "starting_structure": "a calculated one from the Open Quantum Materials Database"}, "ground_state": {"method": "r²SCAN", "program": "our DFT code", "energy_above_hull_meV_per_atom": 12, "magnetic_order": "none"}, "notes_on_the_results": {"notes": ["The remaining notes are on the crystal's structure and ground state.", "The crystal's relaxation began in space group P-6m2 with 6 atoms in the primitive cell, and ended within 0.03 Å of a smaller cell in that group.", "The crystal lies 12 meV per atom above another structure of this formula, one from Alexandria in space group Pnma."]}, "run_times": {"this_property": ["Our DFT code, r²SCAN single point with Bader charges (3 atoms, 4,864 k-points): 20 s on 4 vCPUs (AMD EPYC)."]}}